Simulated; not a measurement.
{"formula": "In2S3", "space_group": "I4_1/amd", "property": "point defect", "of": {"defect": "In on S's site", "site": ["S", "16h", 0, 0.0118, 0.0778]}, "method": {"name": "HSE06 supercell at one k-point, with the atoms held where r²SCAN left them after a search in PBEsol, and corrected for its size", "program": "VASP 6.6.1, with our DFT code for the band gap and the permittivities, and pydefect 0.10.1 for the correction", "known_error": "This sort of defect wasn't checked systematically, but donors' levels deeper than 0.1 eV were 0.3 eV from measured ones on average, and anion vacancies' 0.5 eV."}, "notes": ["A shallow level's depth isn't the hybrid's own, since the model takes its mass and permittivity from the study in r²SCAN.", "The remaining notes are on the crystal's structure and ground state.", "The gap in r²SCAN is typically 20 to 30% too narrow, by our tests."], "caution": "Some of these results are doubtful; see the notes after them.", "values": {"host_band_gap_eV": 1.87, "stable_charges": [3, 2, 1, 0], "further_charges_may_be_stable": true, "transition_levels": [{"charges": "+3/+2", "above_valence_band_eV": 1.72, "below_conduction_band_eV": 0.15, "kind": "shallow donor"}, {"charges": "+2/+1", "above_valence_band_eV": 1.8, "below_conduction_band_eV": 0.07, "kind": "shallow donor"}, {"charges": "+1/0", "above_valence_band_eV": 1.85, "below_conduction_band_eV": 0.02, "kind": "shallow donor"}]}, "structure": {"origin_choice": 2, "cell": {"a": 7.678, "c": 32.653}, "sites": [["In", "8c", 0, 0, 0], ["In", "8e", 0, 0.25, 0.2045], ["In", "16h", 0, 0.018, 0.6679], ["S", "16h", 0, 0.0066, 0.7493], ["S", "16h", 0, 0.0118, 0.0778], ["S", "16h", 0, 0.0217, 0.4129]], "relaxed_in": "r²SCAN", "starting_structure": "a measured one from the Crystallography Open Database"}, "ground_state": {"method": "r²SCAN", "program": "our DFT code", "energy_above_hull_meV_per_atom": 0, "magnetic_order": "none"}, "notes_on_the_results": {"notes": ["Charges from +3 to −3 were calculated, in a supercell of 80 atoms whose images lie 10.9 Å apart. There, at one mean-value k-point, away from Γ, VASP relaxed 25 defect structures with PBEsol, and then, with r²SCAN, the best at each charge that the defect held. A relaxation stops, often at its first step in the second functional, once it is predicted to gain under 4 meV more in the first or 8 meV in the second, and that gain is counted. One that runs out of steps may have up to 50 meV left. The size correction (after Kumagai and Oba) uses a static permittivity of 12.2 to 12.8 by axis. Of three sites it is on the one that is lowest at a charge of −3, by 0.03 and 0.32 eV in PBEsol. Its other charges were started only there, and on another site its levels may differ.", "VASP then ran HSE06 on three of the defect's structures and on the perfect cell, with the atoms held. Those are the states that were stable in r²SCAN or might become so, and the hybrid hasn't tested any other charge. The valence-band top is the perfect cell's highest level, moved by r²SCAN's step from its k-point to the true top, and the gap of 1.9 eV is HSE06's by our DFT code.", "As the Fermi level rises through the gap, the defect's charge seems to go from +3 to +2, then +1, then 0. (+3/+2) is shallow: no deeper state of its electron was found, and a hydrogen-like model with a calculated band mass of 0.2 free-electron masses binds it by roughly 0.15 eV. (+2/+1) is shallow: no deeper state of its electron was found, and a hydrogen-like model with a calculated band mass of 0.2 free-electron masses binds it by roughly 0.069 eV. (+1/0) is shallow: no deeper state of its electron was found, and a hydrogen-like model with a calculated band mass of 0.2 free-electron masses binds it by roughly 0.017 eV. No negative state was found to be stable in the gap.", "Counting from the valence-band top, the study from r²SCAN's energies, in the same gap, has (+3/+2) shallow, about 0.15 eV from the conduction-band bottom by a hydrogen-like model; (+2/+1) shallow, about 0.069 eV from the conduction-band bottom by a hydrogen-like model; (+1/0) shallow, about 0.017 eV from the conduction-band bottom by a hydrogen-like model.", "At a charge of +3, it has 3 S at 2.80 to 2.86 Å, where S had 3 In at 2.55 Å (of which 3 In are now 4.07 to 4.37 Å away), and lies 1.8 Å off the site.", "No charge more positive than +3 was calculated, though it may reach one, so a level may be missing. Only the nearest neighbours are listed, so longer bonds may be left out.", "The study in r²SCAN has these doubts, which the hybrid hasn't tested. A separate search, for the crystal's doping limits, found this defect lower, with a formation energy at the valence-band top of −5.06 eV at a charge of +5 and −4.07 eV at +4, though perhaps on another site. So a stable charge or a level may be missing or wrong here."]}, "run_times": {"this_property": ["Our DFT code, r²SCAN single point (40 atoms, 9 k-points): 25 s on 4 vCPUs (Intel Xeon Platinum 8259CL).", "Our DFT code, HSE06 single point with band energies (40 atoms, 9 k-points, bands at 1 k-point): 75 s on 32 vCPUs (AMD EPYC).", "Our DFT code, r²SCAN single point with band energies (40 atoms, 25 k-points, bands at 4 k-points): 55 s on 4 vCPUs (Intel Xeon Platinum 8259CL).", "Our DFT code, r²SCAN DFPT Γ-point phonons, permittivity and Born charges with their ground state (40 atoms, 25 k-points, further k-points of its own for the field's response): 10 s on one H100 GPU.", "pydefect, finite-size charge corrections, 32 runs: 2 to 4 s each on 4 vCPUs (AMD EPYC), summing to 93 s.", "Its runs, timed or not, include those on the perfect crystal, and the semilocal search for the defect's structures."]}}